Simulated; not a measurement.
{"formula": "MgRuZn2", "space_group": "P4/mmm", "property": "Bader charges", "method": {"name": "r²SCAN, with Bader's analysis of the density", "program": "our DFT code", "known_error": "In our tests on over 100 crystals, our DFT code's and VASP's mean charges of an element differed by 0.01 e in the median, and by about 0.3 e at most, in perchlorates, where our DFT code's match a calculation with all the electrons."}, "notes": ["A Bader charge is not an oxidation state: in a salt it's usually smaller, and in an alloy it also counts how the atoms share the space.", "Our own script averages the atoms' charges, and gives any maximum of the density on a bond between two like atoms of a non-metal or metalloid to those atoms.", "Electrons between the atoms, as in an electride, count as an atom's unless the density has a maximum there.", "The remaining notes are on the crystal's structure and ground state.", "r²SCAN can give a metal moments that are too large, or that the real one lacks, and can choose the wrong order."], "caution": "The crystal's structure or ground state is in some doubt; see the notes after the results.", "structure": {"cell": {"a": 3.952, "c": 3.669}, "sites": [["Mg", "1a", 0, 0, 0], ["Ru", "1c", 0.5, 0.5, 0], ["Zn", "2e", 0, 0.5, 0.5]], "relaxed_in": "r²SCAN", "starting_structure": "a calculated one from the Alexandria database"}, "values": {"mean_charges_e": {"Mg": 1.58, "Ru": -0.99, "Zn": -0.29}, "mean_basin_volumes_Å3": {"Mg": 5.3, "Ru": 21.0, "Zn": 15.5}}, "ground_state": {"method": "r²SCAN", "program": "our DFT code", "energy_above_hull_meV_per_atom": 82, "magnetic_order": "ferromagnetic", "kind_of_order_is_decided_in_this_method": false}, "notes_on_the_results": {"notes": ["The remaining notes are on the crystal's structure and ground state.", "The magnetic order is undecided, since the lowest states are too close to rank with confidence.", "The ground state leaves out spin–orbit coupling, which is strong on Ru, and can change or remove the moments, and with them the order and any gap."]}, "run_times": {"this_property": ["Our DFT code, r²SCAN single point with Bader charges (4 atoms, 3,600 k-points, spin-polarised): 56 s on 4 vCPUs (AMD EPYC)."]}}